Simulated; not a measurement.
{"formula": "YAuGe", "space_group": "P6_3mc", "property": "sound speeds, the Debye temperature, and rough estimates of the thermal conductivity", "method": {"name": "Christoffel's equation for sound, starting from the crystal as relaxed in MS2", "program": "VASP 6.6.1", "run_in": "MS2", "by_quantity": ["Debye temperature, longitudinal speed of sound, transverse speed of sound: MS2, from the elastic constants"], "in_general": "The elastic constants, from strained cells in the ground state's own method, give the speeds and the Debye temperature. Cahill's model gives the conductivity of a glass, and Slack's formula a rough one for the crystal, with no scattering calculated and the anharmonicity guessed from Poisson's ratio. In our test on 51 measured crystals, with r²SCAN's elastic constants, Slack's was typically off by a factor of 2.6, either way. The ground state's own program gives the stresses. Our own scripts fit the elastic constants to them, and apply the published formulas."}, "structure": {"cell": {"a": 4.407, "c": 7.293}, "sites": [["Y", "2a", 0, 0, 0], ["Au", "2b", "1/3", "2/3", 0.2173], ["Ge", "2b", "1/3", "2/3", 0.7898]], "relaxed_in": "MS2", "starting_structure": "a measured one from the Crystallography Open Database"}, "values": {"longitudinal_sound_speed_of_a_polycrystal_in_km/s": 4.24, "shear_sound_speed_of_a_polycrystal_in_km/s": 2.35, "Debye_mean_of_the_sound_speeds_in_km/s": 2.61, "highest_sound_speed_in_any_direction_in_km/s": 4.48, "lowest_sound_speed_in_any_direction_in_km/s": 2.1, "acoustic_impedance_of_a_polycrystal_in_MRayl": 41.2, "Debye_temperature_from_the_elastic_constants_in_K": 284, "least_lattice_thermal_conductivity_at_300_K_by_Cahill's_model_in_W/(m_K)": 0.63, "lattice_thermal_conductivity_at_300_K_by_Slack's_formula_in_W/(m_K)": null}, "notes_on_the_results": {"notes": ["Sound, from the elastic constants by VASP's MS2: in a polycrystal 4.24 km/s lengthwise and 2.35 in shear, from a bulk modulus of 103 GPa, a shear modulus of 53.8 GPa and a density of 9.70 g/cm³. Its acoustic impedance is 41.2 MRayl.", "The three waves' speeds in km/s are 4.48, 2.57 and 2.30 along a; 3.53, 2.57 and 2.57 along c. Over all directions they range from 2.10 to 4.48.", "Debye temperature: 284 K, from a mean speed of 2.61 km/s, which is over the single crystal's directions and weights the slowest waves most.", "Cahill's model gives 0.63 W/(m K) at 300 K for the conductivity that its lattice would have as a glass, which is roughly the least that it could have.", "In MS2 it is a metal, whose electrons carry and scatter heat, so Slack's estimate is left out."]}, "run_times": {"this_calculation": ["The learned potential PET-OMat, finite-difference Hessian to precondition DFT's relaxation, 4 runs (6 atoms): 9 to 11 s each on 4 vCPUs (AMD EPYC), summing to 40 s.", "VASP, MS2 relaxation in a fixed cell for the elastic constants, 2 runs (6 atoms, 2,250 k-points, 3 steps): 12 to 16 min each on 16 vCPUs (AMD EPYC).", "VASP, MS2 relaxation in a fixed cell for the elastic constants, 2 runs (6 atoms, 2,250 k-points, 3 steps): 20 to 40 min each on 32 vCPUs (AMD EPYC).", "Together these used 39 vCPU-hours."]}}